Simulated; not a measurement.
{"formula": "SrYb(OH)2Cl2", "space_group": "P3m1", "property": "refractive index and optical absorption", "method": {"name": "r²SCAN by independent particles, moved to HSE06's gap, without excitons, local fields, phonons or spin–orbit coupling", "program": "dft", "known_error": "We have no test on compounds of ytterbium, and in our tests on 54 other crystals with direct gaps over 1.2 eV, it missed the refractive index measured below the gap by 3% on average."}, "notes": ["The onsets share the error of HSE06's gap. In our tests on two compounds of divalent ytterbium, HSE06's gap without spin–orbit coupling was 0.3 and 0.85 eV narrower than the measured one.", "HSE06 puts ytterbium's filled 4f levels too high, so a gap that starts from them is too narrow, and far too narrow with the coupling.", "The remaining notes are on the crystal's structure and ground state.", "r²SCAN binds trivalent Yb too weakly, by about 0.6 eV for each Yb atom beyond its usual error, and divalent YbCl₂ by 0.4, in our tests against measurement.", "r²SCAN puts ytterbium's filled 4f states too high, so the real gap may be much wider than r²SCAN's.", "With spin–orbit coupling a gap in r²SCAN is usually too narrow, so it needn't be nearer the real one than the gap without."], "caution": "Some of these results are doubtful; see the notes after them.", "structure": {"cell": {"a": 4.019, "c": 9.811}, "sites": [["Sr", "1a", 0, 0, 0], ["Yb", "1b", "1/3", "2/3", 0.4985], ["O", "1c", "2/3", "1/3", 0.4384], ["O", "1c", "2/3", "1/3", 0.9269], ["H", "1c", "2/3", "1/3", 0.3399], ["H", "1c", "2/3", "1/3", 0.8285], ["Cl", "1a", 0, 0, 0.6783], ["Cl", "1b", "1/3", "2/3", 0.1963]], "relaxed_in": "r²SCAN", "starting_structure": "a calculated one from the Open Quantum Materials Database"}, "values": {"refractive_index_at_long_wavelengths": 1.74, "electronic_permittivity": 3.02, "refractive_index_at_589_nm": 1.81, "refractive_index_at_589_nm_by_polarisation": {"across c": 1.81, "along c": 1.8}, "birefringence_at_long_wavelengths": 0.008, "birefringence_at_589_nm": 0.01, "abbe_number": null, "onset_of_direct_absorption_at_1_per_μm_eV": 2.43, "onset_above_band_gap_eV": 0.19, "onset_of_direct_absorption_at_10_per_μm_eV": 3.47, "direct_absorption_at_589_nm_per_μm": 0, "efficiency_of_an_ideal_solar_cell_0.5_μm_thick_by_direct_absorption_percent": 12.1}, "ground_state": {"method": "r²SCAN", "program": "dft", "energy_above_hull_meV_per_atom": 72, "magnetic_order": "none"}, "notes_on_the_results": {"notes": ["The shift to HSE06's gap, of 1.98 eV, is probably set by d or f levels. It would then be false for the other transitions, and this spectrum far from the real one.", "Every transition is moved up by 1.98 eV, which makes the least direct gap 2.30 eV, as in HSE06. The band gap in HSE06 is 2.24 eV, and without phonons nothing is absorbed between the two.", "The transition across r²SCAN's least direct gap, at Γ, is forbidden or nearly so: its Kane energy 2|p|²/m is under 0.01 eV. No transition at that point up to 3.0 eV higher has a mean Kane energy of 1 eV.", "The polarisations' onsets lie close together: their spread, from where one reaches 1 per μm to where all do, is 0.04 eV.", "Up to 9 eV, the mean ε₂, smoothed by 0.1 eV, has peaks of 1.6 at 4.0 eV, 0.72 at 5.5 eV and 0.31 at 7.0 eV.", "The mean index rises by 0.0645 from 656 to 486 nm, for an Abbe number of 12.5, which doesn't count, since the crystal absorbs at or near those wavelengths.", "Sunlight (AM1.5G) offers 9.9 mA/cm² above the band gap of 2.24 eV, of which a film 500 nm thick on a mirror, with no reflection at its front, absorbs 6.8 by direct transitions. With only the radiative loss of a perfect absorber with that gap, a film's efficiency would be 12.1%. That is as uncertain as the absorption near the edge.", "The shift exceeds the gap that it corrects, so the strength of the absorption near the edge is uncertain. r²SCAN misplaces the f levels of Yb, so the transitions from or to them are unreliable.", "Spin–orbit coupling, which is left out, narrows the least direct gap by 0.61 eV, and may move the onsets by as much. The absorption at 589 nm could then be much stronger. A solar cell's efficiency could be far from this one.", "The remaining notes are on the crystal's structure and ground state.", "Spin–orbit coupling takes the ground state's density of states at the Fermi level from 0.00 to 3.24 per eV per atom."]}, "run_times": {"this_property": ["HSE06 single point with band energies (8 atoms, 144 k-points, bands at 3 k-points): 53 s on 16 vCPUs (Intel Xeon).", "r²SCAN single point with independent-particle optics (8 atoms, 243 k-points, 70 bands, k·p interpolation between the k-points): 37 s on 4 vCPUs (Intel Xeon).", "r²SCAN single point with independent-particle optics (8 atoms, 243 k-points, 1 k-point for the optics, 21 empty bands): 19 s on 4 vCPUs (Intel Xeon).", "Together these used 18 vCPU-minutes."]}}